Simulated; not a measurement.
{"formula": "La2AgP2O", "space_group": "C2/m", "property": "self-trapping of a carrier as a small polaron", "of": {"carrier": "electron"}, "method": {"name": "r²SCAN supercell at one k-point, searched from several distortions in PBEsol, with the carrier's self-interaction avoided by taking its energy from an orbital of the distorted, neutral cell and its forces from a run with a twentieth of it", "program": "VASP 6.6.1, with our DFT code for the permittivities", "known_error": "In 34 cases in oxides and halides, of which only three were free holes, it agreed with measurement on whether a carrier traps itself."}, "notes": ["Only a few of the crystal's bonds and sites were distorted, so a trap elsewhere isn't ruled out.", "The remaining notes are on the crystal's structure and ground state.", "r²SCAN puts Cu's and Ag's filled d levels too high, so such a compound's gap is typically 0.6 to 1.1 eV too narrow, and can close."], "structure": {"cell": {"a": 15.312, "b": 4.34, "c": 10.157, "beta": 131.01}, "sites": [["La", "4i", 0.1339, 0, 0.3119], ["La", "4i", 0.1726, 0, 0.7307], ["Ag", "4i", 0.4109, 0, 0.1223], ["P", "4i", 0.1517, 0, 0.0312], ["P", "4i", 0.454, 0, 0.55], ["O", "4i", 0.278, 0, 0.6286]], "relaxed_in": "r²SCAN", "starting_structure": "a calculated one, made by putting other elements into a structure from the Materials Project or the Crystallography Open Database and relaxing it with the learned potential PET-OMat"}, "values": {"trapping_energy_eV": 0.0}, "ground_state": {"method": "r²SCAN", "program": "our DFT code", "energy_above_hull_meV_per_atom": 6, "magnetic_order": "none"}, "notes_on_the_results": {"notes": ["The supercell has 48 atoms, and its images lie 10.0 Å apart. In that cell, at one mean-value k-point, away from Γ, VASP relaxed four starting distortions with PBEsol, in which none bound the electron, and then the likeliest of them with r²SCAN. In r²SCAN, at that k-point, the undistorted cell's lowest empty orbital is 57% on La, 23% on Ag and 18% on P, counting only what lies within spheres about the atoms, which would miss much of it if it is s-like.", "No self-trapped electron was found. From the likeliest starting structure it spread too far to count as localised in both functionals, even when the forces that it exerts on the atoms were artificially increased. So the trapping energy is given as 0. A large polaron, wider than the cell, isn't ruled out.", "A starting distortion around a single atom was calculated for La and Ag, and for no other element. Much of the conduction-band bottom lies on La, whose 4f levels r²SCAN puts too low, so the result is less certain than usual."]}, "run_times": {"this_property": ["Our DFT code, r²SCAN single point (12 atoms, 40 k-points): 7 s on 4 vCPUs (Intel Xeon).", "Our DFT code, r²SCAN DFPT permittivity and Born charges with their ground state (12 atoms, 45 k-points): 2.1 min on 16 vCPUs (Intel Xeon).", "Our DFT code, r²SCAN DFPT Γ-point phonons with their ground state (12 atoms, 45 k-points): 9.3 min on 16 vCPUs (Intel Xeon).", "pydefect, finite-size charge corrections: 3 s on 4 vCPUs (AMD EPYC)."]}}